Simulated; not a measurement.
{"formula": "Zr5Si4", "space_group": "P4_12_12", "property": "dilute substitutional solute", "of": {"solute": "Nb"}, "method": {"name": "r²SCAN supercell, relaxed in a fixed cell and corrected for its strain", "program": "dft", "known_error": "In pure non-magnetic metals, plain r²SCAN missed 22 measured heats of solution by 0.13 eV on average and up to 0.5, 32 changes of volume by 0.6 Å³ and up to 3.8, with transition metals' the worst, and 18 bindings with a vacancy by 0.07 eV and up to 0.2, and all three heats at saturation were 0.3 to 0.7 eV too high; no compound was checked."}, "notes": ["One atom of Nb took the place of one of Zr or Si in a supercell of 72 atoms that repeats every 10.1 Å, and the atoms were relaxed in the fixed cell. Each of five unlike sites was calculated.", "An element's sites are numbered in the order in which the structure lists them."], "values": {"replaces": "Zr", "site": ["Zr", "4a", 0.1758, 0.1758, 0], "heat_of_solution_from_its_element_eV": -0.77, "chemical_potential_of_the_replaced_atom_for_that_heat_from_its_element_eV": -0.72, "heat_of_solution_at_saturation_eV": -0.13, "change_of_volume_Å3_per_solute_atom": -5.8}, "structure": {"cell": {"a": 7.14, "c": 13.063}, "sites": [["Zr", "4a", 0.1758, 0.1758, 0], ["Zr", "8b", 0.0009, 0.6485, 0.714], ["Zr", "8b", 0.0012, 0.855, 0.1233], ["Si", "8b", 0.052, 0.3, 0.8116], ["Si", "8b", 0.1479, 0.7951, 0.9279]], "relaxed_in": "r²SCAN", "starting_structure": "a calculated one from the Materials Project"}, "ground_state": {"method": "r²SCAN", "program": "dft", "energy_above_hull_meV_per_atom": 0, "magnetic_order": "none"}, "notes_on_the_results": {"notes": ["Its heat of solution on Zr1 is −0.77 eV, counted from bcc Nb (space group Im-3m), so dissolving it gives off heat. That is for the growth of the host that favours the solute most, with a chemical potential, counted from the element at 0 K, of −0.72 eV for Zr, in equilibrium with solid ZrSi from the Materials Project and solid Zr₃Si₂ from the Materials Project. The heat would be −0.63 eV on Zr3, 0.31 eV on Zr2, 2.18 eV on Si2 and 2.70 eV on Si1, in the growth that favours each. At saturation the heat on Zr1 is −0.13 eV, with chemical potentials, counted from the elements at 0 K, of −0.64 eV for Nb and −0.72 eV for Zr, in equilibrium with solid ZrSi from the Materials Project, solid Zr₃Si₂ from the Materials Project and solid Zr₂Nb₃Si₄ from Alexandria. That heat depends on how stable solid Zr₂Nb₃Si₄ really is, for which only a predicted structure was used. With little or no cost even then, it may dissolve far beyond the dilute limit, or form a compound that isn't listed.", "With the Nb on Zr1, relaxing moves the nearest atoms: 6 Si by 0.03 Å inwards; 6 Zr by 0.02 Å inwards. The Nb stays on the site, and as nearest neighbours has 6 Si at 2.72 to 2.86 Å and 6 Zr at 3.05 to 3.29 Å. By the cell's stress and the host's bulk modulus, each atom of Nb would shrink the crystal by 5.8 Å³, or 31% of a mean atom's volume. The Nb has next to no moment.", "On Zr3 the Nb would change the volume by −6.2 Å³, and has 6 Si at 2.61 to 2.73 Å and 2 Zr at 3.03 to 3.06 Å. On Zr2 it would change the volume by −5.2 Å³, and has 7 Si at 2.73 to 3.21 Å and 2 Zr at 3.25 Å. On Si2 it would change the volume by +6.5 Å³, and has 8 Zr at 2.61 to 3.10 Å and 1 Si at 2.63 Å. On Si1 it would change the volume by +7.4 Å³, and has 1 Si at 2.64 Å and 8 Zr at 2.67 to 3.09 Å.", "No site between the atoms was calculated. Each cell was relaxed again after the Nb had been pushed 0.3 Å off its place, so that no symmetry could hold it. That gained no more than 0.02 eV. A lower form may still have been missed. Zero-point motion and the entropy of vibrations are left out."]}, "run_times": {"this_property": ["Choice of a supercell: 2 s on 16 vCPUs (AMD EPYC).", "r²SCAN single point, 4 runs: from 95 s (36 atoms, 192 k-points) to 3.8 min (72 atoms, 18 k-points, spin-polarised) on 4 vCPUs (Intel Xeon 6975P-C), summing to 9.4 min.", "r²SCAN single point, 7 runs (72 atoms): from 83 s (18 k-points, spin-polarised) to 4.2 min (96 k-points) on 16 vCPUs, summing to 19 min.", "r²SCAN single point, 2 runs (72 atoms): 6 s (18 k-points, spin-polarised) and 9 s (96 k-points) on one H100 GPU.", "r²SCAN relaxation in a fixed cell, 7 runs (72 atoms, 18 k-points): from 6 s (5 steps) to 7 s (8 steps) on one H100 GPU, summing to 44 s.", "r²SCAN relaxation in a fixed cell, 8 runs (72 atoms, 18 k-points): from 38 s (4 steps) to 98 s (6 steps) on 16 vCPUs, summing to 8.2 min.", "Together these used 8.0 vCPU-hours and 60 s of an H100.", "Its runs, timed or not, include those on the perfect crystal, but not any shared ones behind its elements' energies and its competing phases."]}}